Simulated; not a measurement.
{"formula": "GaS", "space_group": "P6_3/mmc", "property": "shifts of the vibrations at Γ with pressure", "method": {"name": "harmonic modes at Γ, from force constants by displacements in r²SCAN+rVV10, in cells with 2% less and more volume, with the shape and atoms relaxed", "program": "The DFT code, with our own scripts for the modes and their slopes", "known_error": "In our tests on 14 insulators without moments, half of 62 measured slopes, all under 10 cm⁻¹ per GPa, were met within 0.4, and nine in ten within 1.1."}, "notes": ["A Grüneisen parameter is −d ln ν/d ln V, and a slope is that times the frequency over the bulk modulus, both at zero pressure and 0 K.", "Under 50 cm⁻¹ neither a Grüneisen parameter nor a slope counts as a value, since a small error in the forces can change them much.", "In our tests, two codes' Grüneisen parameters differed by up to 0.15 for lines above 170 cm⁻¹, and mostly by up to 0.4 for those from 90 to 150, and none under 90 was compared. For a line near 90 cm⁻¹ that pressure softens fast, they were −5.9 and −4.4.", "Polar modes are taken at their transverse frequencies.", "The remaining notes are on the crystal's structure and ground state.", "The gap in r²SCAN+rVV10 is typically 20 to 30% too narrow, by our tests."], "structure": {"cell": {"a": 3.579, "c": 15.566}, "sites": [["Ga", "4f", "1/3", "2/3", 0.1717], ["S", "4f", "1/3", "2/3", 0.6029]], "relaxed_in": "r²SCAN+rVV10", "starting_structure": "a measured one from the Crystallography Open Database"}, "values": {"highest_mode_slope_cm-1_per_GPa": 5.1, "highest_mode_gruneisen_parameter": 0.41, "least_gruneisen_parameter_of_modes_from_50_cm-1": -0.2, "modes": [{"frequency_cm-1": 23, "symmetry": "E2g", "allowed_in": "Raman", "gruneisen_parameter": null, "slope_cm-1_per_GPa": null, "kinetic_energy_and_motion": "Ga 69%, S 31%"}, {"frequency_cm-1": 43, "symmetry": "B1g", "allowed_in": "neither Raman nor infrared", "gruneisen_parameter": null, "slope_cm-1_per_GPa": null, "kinetic_energy_and_motion": "Ga 70%, S 30%"}, {"frequency_cm-1": 72, "symmetry": "E2u", "allowed_in": "neither Raman nor infrared", "gruneisen_parameter": -0.2, "slope_cm-1_per_GPa": -0.5, "kinetic_energy_and_motion": "Ga 71%, S 29%"}, {"frequency_cm-1": 75, "symmetry": "E1g", "allowed_in": "Raman", "gruneisen_parameter": 0.3, "slope_cm-1_per_GPa": 0.8, "kinetic_energy_and_motion": "Ga 72%, S 28%"}, {"frequency_cm-1": 182, "symmetry": "B2u", "allowed_in": "neither Raman nor infrared", "gruneisen_parameter": 0.48, "slope_cm-1_per_GPa": 3.0, "kinetic_energy_and_motion": "S 54%, Ga 46%"}, {"frequency_cm-1": 189, "symmetry": "A1g", "allowed_in": "Raman", "gruneisen_parameter": 1.13, "slope_cm-1_per_GPa": 7.2, "kinetic_energy_and_motion": "S 52%, Ga 48%"}, {"frequency_cm-1": 291, "symmetry": "E2u", "allowed_in": "neither Raman nor infrared", "gruneisen_parameter": 0.49, "slope_cm-1_per_GPa": 4.8, "kinetic_energy_and_motion": "S 71%, Ga 29%; stretches Ga–S"}, {"frequency_cm-1": 292, "symmetry": "E1g", "allowed_in": "Raman", "gruneisen_parameter": 0.53, "slope_cm-1_per_GPa": 5.3, "kinetic_energy_and_motion": "S 72%, Ga 28%; stretches Ga–S"}, {"frequency_cm-1": 296, "symmetry": "E1u", "allowed_in": "infrared", "gruneisen_parameter": 0.48, "slope_cm-1_per_GPa": 4.8, "kinetic_energy_and_motion": "S 69%, Ga 31%; stretches Ga–S"}, {"frequency_cm-1": 296, "symmetry": "E2g", "allowed_in": "Raman", "gruneisen_parameter": 0.52, "slope_cm-1_per_GPa": 5.3, "kinetic_energy_and_motion": "S 69%, Ga 31%; stretches Ga–S"}, {"frequency_cm-1": 323, "symmetry": "A2u", "allowed_in": "infrared", "gruneisen_parameter": 0.2, "slope_cm-1_per_GPa": 2.2, "kinetic_energy_and_motion": "S 69%, Ga 31%"}, {"frequency_cm-1": 341, "symmetry": "B1g", "allowed_in": "neither Raman nor infrared", "gruneisen_parameter": 0.46, "slope_cm-1_per_GPa": 5.3, "kinetic_energy_and_motion": "S 70%, Ga 30%"}, {"frequency_cm-1": 364, "symmetry": "B2u", "allowed_in": "neither Raman nor infrared", "gruneisen_parameter": 0.34, "slope_cm-1_per_GPa": 4.2, "kinetic_energy_and_motion": "Ga 54%, S 46%"}, {"frequency_cm-1": 366, "symmetry": "A1g", "allowed_in": "Raman", "gruneisen_parameter": 0.41, "slope_cm-1_per_GPa": 5.1, "kinetic_energy_and_motion": "Ga 52%, S 48%"}], "bulk_modulus_GPa": 30, "percent_change_of_axes_for_1_percent_of_volume": {"a": 0.14, "c": 0.71}}, "measured": ["The measured highest Raman-active phonon that isn't an LO mode is 359 cm⁻¹, by Raman spectroscopy, on an as-grown crystal (Aitzhanov et al., Materials, 2022).", "A measured frequency includes anharmonicity, which a harmonic one leaves out, and a mode that the measurement doesn't see can lie higher.", "Measured: bulk modulus 37 GPa."], "ground_state": {"method": "r²SCAN+rVV10", "program": "dft", "energy_above_hull_meV_per_atom": 0, "magnetic_order": "none"}, "notes_on_the_results": {"notes": ["A separate calculation of its harmonic spectrum, by frozen waves, found no imaginary mode at its own wavevectors."]}, "run_times": {"this_property": ["r²SCAN+rVV10 relaxation in a fixed cell, 7 runs (8 atoms, 363 k-points): from 4 s (1 step) to 10 s (4 steps) on 16 vCPUs (AMD EPYC), summing to 50 s.", "r²SCAN+rVV10 finite-difference Γ-point phonons with their ground state, 3 runs (8 atoms, 128 k-points): 12 to 18 s each on 16 vCPUs (AMD EPYC), summing to 48 s.", "Together these used 26 vCPU-minutes."]}}